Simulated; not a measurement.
{"material": "amorphous Mg₀.₉Sc₀.₁O₁.₀₅ on GaN", "family": "amorphous insulators on GaN and silicon carbide", "design": {"channel": "GaN", "host": "Mg", "guest": "Sc", "share": 0.1, "nitrogen": 0}, "what": "one cell of amorphous Mg₀.₉Sc₀.₁O₁.₀₅", "formula": "Mg56Sc6O65", "method": "Quenched from the melt with the learned potential PET-MAD, which also gave the vibrations, and relaxed with its cell in r²SCAN (our DFT code). The gap with vibrations is from one snapshot, so its difference from the gap at rest is noisy. A gap is at Γ. It passes over one filled level for every 20 anions, and up to as many empty ones that are spread over fewer than ten atoms. The optical permittivity is from r²SCAN in VASP.", "check_against_measurements": {"summary": "Barriers for holes were compared with 18 photoemission values from three groups, mostly of simple oxides on GaN. A change of insulator within one group's values was 0.63 eV off, against 1.03 eV for predicting no change, but among the metal oxides alone it was hardly better than predicting no change. Barriers for electrons failed the same check (1.6 eV off, no better than no change), and oxynitrides, the interface's own dipole and the other properties are unchecked.", "properties": {"barrier for holes": {"bar": "missed, with an error in a change of 0.63 eV, where 0.5 was allowed and predicting no change gives 1.03", "least_change_taken_as_resolved": "0.65 eV"}}, "failed": {"barrier for electrons": "an error in a change of 1.63 eV, against a bar of 0.50 and 1.60 for predicting no change"}}, "known_limit": "Against 12 measured cases on GaN and SiC, ten of this method's conduction edges were within about 0.8 eV, as often high as low. MgO's was about 3 eV too low, and that of an oxide of Al and Ti 1.5 eV too high. So a change in the barrier for electrons between insulators was no better than predicting none.", "caveats": ["By our own rule, a cell is partly crystallised if its cations' strongest Bragg peak is over half a perfect crystal's. Glassy ones have 0.15 to 0.4 of it, and some lie between.", "The hybrid's gaps of these glasses can miss those of real films by about 2 eV either way. Silica's is 9.9 eV against a measured 8.9 (Afanas'ev and Stesmans, 2000), and MgO's barriers on GaN are 2.3 eV for holes and 0.1 for electrons, against a measured 1.2 and 2.8 (Supardan and colleagues, 2019)."], "quench_ps": 13.8, "partly_crystallised": false, "density_g_cm3": 2.958, "optical_permittivity_zz": 3.047, "gap_ev": {"r2scan": 3.469, "hse06": 4.404, "dielectric_dependent_pbe0": 5.859, "dielectric_dependent_pbe0_with_vibrations": 5.674}, "cations": {"Mg": {"anions_around": 4.554, "median_bond_angstrom": 2.025}, "Sc": {"anions_around": 5.833, "median_bond_angstrom": 2.117}}, "largest_force_left_ev_angstrom": 0.018, "structure_from_learned_potential": {"lattice_angstrom": [[11.466, 0.0, 0.0], [0.0, 11.466, 0.0], [0.0, 0.0, 11.466]], "sites_fractional": [["O", 0.0378, 0.1201, 0.874], ["Mg", 0.5164, 0.4328, 0.3898], ["O", 0.7032, 0.8728, 0.1565], ["Mg", 0.8657, 0.1043, 0.4177], ["O", 0.0469, 0.4142, 0.8085], ["O", 0.6898, 0.9551, 0.6601], ["O", 0.8029, 0.2245, 0.3217], ["Sc", 0.0209, 0.7434, 0.6572], ["Mg", 0.4563, 0.7057, 0.4059], ["Mg", 0.938, 0.5296, 0.2318], ["O", 0.9575, 0.5836, 0.5902], ["O", 0.0028, 0.8629, 0.2333], ["O", 0.9071, 0.7012, 0.0561], ["O", 0.1544, 0.6676, 0.4589], ["Mg", 0.4978, 0.0286, 0.0717], ["O", 0.5255, 0.8659, 0.4632], ["Mg", 0.2458, 0.8028, 0.495], ["O", 0.2574, 0.9706, 0.4934], ["Mg", 0.7168, 0.8055, 0.73], ["Mg", 0.6898, 0.4389, 0.8292], ["Mg", 0.691, 0.2737, 0.2002], ["Mg", 0.5039, 0.1768, 0.5438], ["Mg", 0.0704, 0.0139, 0.255], ["Mg", 0.6512, 0.091, 0.7485], ["Mg", 0.346, 0.2615, 0.9573], ["Mg", 0.2894, 0.4115, 0.3158], ["O", 0.4483, 0.0541, 0.6624], ["Mg", 0.2547, 0.1229, 0.3909], ["Mg", 0.7045, 0.5766, 0.2935], ["Mg", 0.5286, 0.7331, 0.9115], ["O", 0.5103, 0.8654, 0.012], ["O", 0.6511, 0.3561, 0.9775], ["O", 0.3246, 0.7917, 0.3341], ["O", 0.3887, 0.7008, 0.5713], ["Mg", 0.66, 1.0, 0.2613], ["O", 0.8535, 0.9526, 0.996], ["O", 0.1887, 0.2888, 0.0113], ["Sc", 0.2396, 0.6457, 0.2746], ["O", 0.0705, 0.6355, 0.2472], ["Mg", 0.983, 0.5539, 0.9552], ["Mg", 0.459, 0.1997, 0.2289], ["O", 0.1847, 0.7133, 0.7257], ["O", 0.3047, 0.8963, 0.8414], ["O", 0.596, 0.6979, 0.3124], ["Mg", 0.2982, 0.3426, 0.583], ["Mg", 0.5632, 0.7788, 0.1595], ["Mg", 0.1208, 0.2664, 0.8582], ["Mg", 0.3564, 0.761, 0.7327], ["O", 0.0329, 0.1327, 0.1397], ["Mg", 0.6817, 0.8055, 0.4213], ["O", 0.0403, 0.1125, 0.3922], ["O", 0.2521, 0.7426, 0.1036], ["O", 0.9723, 0.659, 0.8121], ["Mg", 0.1048, 0.282, 0.4238], ["O", 0.1584, 0.5783, 0.9599], ["Mg", 0.833, 0.935, 0.5683], ["O", 0.2857, 0.1507, 0.826], ["O", 0.8225, 0.2314, 0.0771], ["Mg", 0.0738, 0.0117, 0.5305], ["Mg", 0.8632, 0.8549, 0.1431], ["O", 0.9804, 0.4335, 0.0947], ["Mg", 0.5395, 0.4452, 0.0715], ["Mg", 0.9162, 0.4991, 0.7405], ["Mg", 0.6842, 0.1896, 0.9702], ["O", 0.1955, 0.4288, 0.4673], ["O", 0.8973, 0.1003, 0.5905], ["Sc", 0.2161, 0.7577, 0.9129], ["O", 0.4052, 0.4263, 0.9624], ["Mg", 0.1666, 0.0052, 0.8541], ["O", 0.5666, 0.5062, 0.7279], ["O", 0.8543, 0.6369, 0.3602], ["O", 0.7651, 0.9591, 0.4003], ["O", 0.2172, 0.2013, 0.5438], ["O", 0.8974, 0.8682, 0.7312], ["O", 0.7858, 0.4063, 0.6813], ["Mg", 0.7476, 0.6426, 0.0013], ["O", 0.5833, 0.6211, 0.0559], ["O", 0.2279, 0.2598, 0.2892], ["O", 0.2703, 0.5032, 0.1743], ["Mg", 0.0709, 0.7525, 0.116], ["Mg", 0.8003, 0.5894, 0.5225], ["Sc", 0.9167, 0.8079, 0.8976], ["O", 0.5296, 0.3598, 0.2332], ["Mg", 0.4157, 0.4964, 0.8071], ["O", 0.5307, 0.7872, 0.7424], ["O", 0.989, 0.8541, 0.5113], ["O", 0.6117, 0.1295, 0.1577], ["O", 0.978, 0.3964, 0.3601], ["Mg", 0.8166, 0.397, 0.0395], ["Mg", 0.8088, 0.3789, 0.3794], ["Mg", 0.6218, 0.3869, 0.6052], ["O", 0.6804, 0.4724, 0.4493], ["Mg", 0.1476, 0.4341, 0.0757], ["O", 0.2405, 0.0173, 0.2437], ["Mg", 0.9513, 0.0439, 0.746], ["Mg", 0.2689, 0.0759, 0.6489], ["Mg", 0.4179, 0.0288, 0.8341], ["O", 0.5769, 0.0659, 0.9075], ["O", 0.6472, 0.2171, 0.6294], ["O", 0.0815, 0.857, 0.9561], ["Mg", 0.534, 0.913, 0.6222], ["Mg", 0.0536, 0.5246, 0.4585], ["Sc", 0.9256, 0.1103, 0.0006], ["O", 0.3831, 0.5479, 0.381], ["Mg", 0.5518, 0.6524, 0.6393], ["O", 0.7728, 0.446, 0.2089], ["O", 0.2916, 0.4742, 0.6922], ["Mg", 0.1615, 0.5398, 0.7844], ["Mg", 0.9444, 0.2668, 0.2068], ["O", 0.818, 0.5123, 0.9135], ["Mg", 0.9933, 0.7529, 0.368], ["Mg", 0.3246, 0.5726, 0.0248], ["O", 0.7236, 0.7721, 0.8955], ["O", 0.4642, 0.3459, 0.5279], ["Mg", 0.8123, 0.2349, 0.6753], ["Mg", 0.3183, 0.8818, 0.1764], ["O", 0.4808, 0.9343, 0.2235], ["O", 0.3748, 0.6559, 0.8772], ["Mg", 0.6797, 0.9167, 0.9824], ["Mg", 0.2849, 0.5658, 0.5373], ["Mg", 0.2114, 0.1708, 0.1396], ["O", 0.7025, 0.7152, 0.5767], ["O", 0.7982, 0.151, 0.8302], ["O", 0.3791, 0.1507, 0.0827], ["Sc", 0.4086, 0.9556, 0.3795], ["O", 0.4392, 0.1279, 0.3883], ["O", 0.1156, 0.9979, 0.6922]]}, "structure_after_r2scan": {"lattice_angstrom": [[11.638, 0.08, -0.013], [0.08, 11.373, 0.055], [-0.013, 0.055, 11.328]], "sites_fractional": [["O", 0.0373, 0.1203, 0.871], ["Mg", 0.5155, 0.4371, 0.3867], ["O", 0.7024, 0.8694, 0.1596], ["Mg", 0.8677, 0.1018, 0.415], ["O", 0.0471, 0.4151, 0.8074], ["O", 0.6903, 0.955, 0.6625], ["O", 0.8032, 0.2248, 0.3221], ["Sc", 0.0247, 0.745, 0.6554], ["Mg", 0.4557, 0.7069, 0.4069], ["Mg", 0.9336, 0.5341, 0.2291], ["O", 0.9577, 0.5882, 0.5843], ["O", 0.0021, 0.8634, 0.2319], ["O", 0.9084, 0.6953, 0.061], ["O", 0.1572, 0.6724, 0.4669], ["Mg", 0.4989, 0.0287, 0.0704], ["O", 0.5295, 0.8664, 0.462], ["Mg", 0.2496, 0.8046, 0.4988], ["O", 0.2584, 0.9728, 0.4921], ["Mg", 0.7178, 0.8027, 0.7307], ["Mg", 0.694, 0.4387, 0.8262], ["Mg", 0.6929, 0.2744, 0.1997], ["Mg", 0.5025, 0.1783, 0.5434], ["Mg", 0.0709, 0.0135, 0.2516], ["Mg", 0.6533, 0.0918, 0.7506], ["Mg", 0.3447, 0.2622, 0.9561], ["Mg", 0.289, 0.4096, 0.3213], ["O", 0.446, 0.0529, 0.6593], ["Mg", 0.2529, 0.1256, 0.3877], ["Mg", 0.7012, 0.5763, 0.2899], ["Mg", 0.5285, 0.7293, 0.9145], ["O", 0.5141, 0.8654, 0.0103], ["O", 0.6547, 0.3572, 0.976], ["O", 0.325, 0.7937, 0.336], ["O", 0.3905, 0.7015, 0.5742], ["Mg", 0.6582, 0.9984, 0.2628], ["O", 0.8529, 0.9508, 0.9979], ["O", 0.1902, 0.2906, 0.009], ["Sc", 0.239, 0.647, 0.2794], ["O", 0.0681, 0.6313, 0.2596], ["Mg", 0.9863, 0.5461, 0.9519], ["Mg", 0.4638, 0.2013, 0.2252], ["O", 0.1873, 0.7131, 0.7278], ["O", 0.3049, 0.8969, 0.8457], ["O", 0.5906, 0.6943, 0.312], ["Mg", 0.2961, 0.3412, 0.5851], ["Mg", 0.5628, 0.7785, 0.1594], ["Mg", 0.1221, 0.2656, 0.8563], ["Mg", 0.3586, 0.7625, 0.7369], ["O", 0.0338, 0.133, 0.1342], ["Mg", 0.6851, 0.7996, 0.4171], ["O", 0.0384, 0.114, 0.3888], ["O", 0.2479, 0.7431, 0.1081], ["O", 0.9765, 0.6579, 0.8108], ["Mg", 0.1017, 0.2849, 0.4245], ["O", 0.158, 0.5767, 0.9629], ["Mg", 0.8312, 0.936, 0.5694], ["O", 0.2838, 0.1511, 0.823], ["O", 0.8223, 0.2292, 0.0785], ["Mg", 0.0744, 0.0121, 0.5278], ["Mg", 0.8612, 0.8516, 0.1467], ["O", 0.9804, 0.4298, 0.0964], ["Mg", 0.5427, 0.4457, 0.0683], ["Mg", 0.9175, 0.5005, 0.7361], ["Mg", 0.6834, 0.1884, 0.9731], ["O", 0.1952, 0.4318, 0.4686], ["O", 0.896, 0.1021, 0.5899], ["Sc", 0.2148, 0.7566, 0.9144], ["O", 0.4075, 0.4239, 0.9642], ["Mg", 0.1668, 0.0054, 0.8548], ["O", 0.5667, 0.5053, 0.728], ["O", 0.8427, 0.6487, 0.3563], ["O", 0.7657, 0.9576, 0.3995], ["O", 0.2137, 0.2022, 0.543], ["O", 0.8987, 0.8682, 0.731], ["O", 0.787, 0.4093, 0.6741], ["Mg", 0.7515, 0.639, 0.0029], ["O", 0.5894, 0.6198, 0.0552], ["O", 0.218, 0.2642, 0.2863], ["O", 0.2678, 0.5032, 0.1788], ["Mg", 0.0695, 0.7487, 0.1184], ["Mg", 0.8002, 0.5874, 0.5217], ["Sc", 0.9176, 0.805, 0.8982], ["O", 0.5334, 0.361, 0.2316], ["Mg", 0.4175, 0.496, 0.8077], ["O", 0.532, 0.7861, 0.7452], ["O", 0.9869, 0.8584, 0.5107], ["O", 0.6131, 0.1299, 0.1558], ["O", 0.9744, 0.4001, 0.3645], ["Mg", 0.8183, 0.3952, 0.0378], ["Mg", 0.8092, 0.3789, 0.38], ["Mg", 0.6199, 0.3884, 0.6023], ["O", 0.6783, 0.472, 0.4461], ["Mg", 0.1465, 0.4304, 0.0852], ["O", 0.2383, 0.0185, 0.2416], ["Mg", 0.9557, 0.0415, 0.743], ["Mg", 0.2678, 0.0738, 0.647], ["Mg", 0.4174, 0.0293, 0.8334], ["O", 0.5755, 0.0683, 0.9065], ["O", 0.6448, 0.2186, 0.6301], ["O", 0.0797, 0.8552, 0.9556], ["Mg", 0.5375, 0.9136, 0.6227], ["Mg", 0.057, 0.5308, 0.4524], ["Sc", 0.924, 0.1093, 0.9975], ["O", 0.3809, 0.5499, 0.382], ["Mg", 0.5531, 0.6536, 0.6394], ["O", 0.7743, 0.4479, 0.2066], ["O", 0.2922, 0.4719, 0.6966], ["Mg", 0.1613, 0.539, 0.7854], ["Mg", 0.9453, 0.2654, 0.2064], ["O", 0.8214, 0.5111, 0.9092], ["Mg", 0.9864, 0.7571, 0.3696], ["Mg", 0.3216, 0.5664, 0.0267], ["O", 0.7296, 0.7703, 0.8965], ["O", 0.4608, 0.3479, 0.5258], ["Mg", 0.8097, 0.2348, 0.6739], ["Mg", 0.3172, 0.8827, 0.1767], ["O", 0.4794, 0.935, 0.2232], ["O", 0.3756, 0.6548, 0.8816], ["Mg", 0.6812, 0.9139, 0.9828], ["Mg", 0.2856, 0.5672, 0.5415], ["Mg", 0.211, 0.1705, 0.1376], ["O", 0.7027, 0.7126, 0.5785], ["O", 0.7969, 0.1531, 0.8326], ["O", 0.3796, 0.1504, 0.0827], ["Sc", 0.4094, 0.9571, 0.3812], ["O", 0.4369, 0.1311, 0.3859], ["O", 0.1169, 0.9935, 0.6908]]}, "run_times": ["r²SCAN and HSE06 on the channel's crystal in our DFT code (4 atoms): 11 s on 16 vCPUs (Intel Xeon).", "melt, quench and vibrations of the glass with PET-MAD, 6 runs (127 atoms): 2,487 to 2,578 s each on 4 vCPUs (AMD EPYC).", "r²SCAN relaxation of the glass in our DFT code, 6 runs (127 atoms): 144 to 797 s each on 16 vCPUs (AMD EPYC).", "levels of the glass in our DFT code, once with HSE06 and twice with dielectric-dependent PBE0, 6 runs (127 atoms): 471 to 939 s each on 16 vCPUs (AMD EPYC, Intel Xeon).", "melt and quench of the insulator on the channel with PET-MAD, 10 runs (310 atoms): 1,018 to 2,305 s each on 16 vCPUs (AMD EPYC, Intel Xeon).", "r²SCAN relaxation of the stack in our DFT code, 10 runs (400 atoms): 310 to 557 s each on 16 vCPUs (AMD EPYC, Intel Xeon)."]}